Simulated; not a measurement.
{"formula": "Zr3Rh2PdIn2Al", "space_group": "Amm2", "property": "relaxed structure and formation energy", "method": {"name": "r²SCAN", "program": "dft", "known_error": "On alloys and other crystals with few anions or none in our tests, it missed measured formation enthalpies by 0.05 eV per atom and volumes by 1.5% on average. Its competing phases and elements may have used any of our builds. Put on one zero, their energies agreed within 0.13 meV per atom in nine of ten, but about one magnetic run in fifty ended in another state."}, "notes": ["A learned potential took the relaxation's first steps, and DFT finished it. No distortion of lower symmetry was looked for, except any that an order of spins or orbitals brings, so the crystal may be unstable against one.", "The hull is built from a list of measured and predicted phases of these elements, in the same method. Most of those were relaxed by a learned potential and then loosely by DFT, which in a few left the potential's cell as it was.", "In our tests the cohesive energies of 22 transition metals missed by 0.4 eV per atom on average, and a compound carries its elements' errors in proportion.", "The states at the Fermi level are averaged over about 0.1 eV.", "A label such as Zr1 counts that element's sites, in the structure's order.", "Our list of phases has no other structure of this formula, so none was compared."], "values": {"formation_energy_eV_per_atom": -0.798, "energy_above_hull_meV_per_atom": 3, "cohesive_energy_eV_per_atom": 5.29, "band_gap_eV": 0.0, "states_at_fermi_level_per_eV_per_atom": 0.47, "unenhanced_sommerfeld_coefficient_mJ_per_K2_per_mol_of_atoms": 1.11, "density_g_per_cm3": 8.4, "volume_Å3_per_atom": 18.5, "magnetic_order": "none", "dimensions_of_bonding": 3, "is_polar": true, "nearest_neighbours_Å": {"Pd–Al": 2.51, "Rh–Al": 2.67, "Pd–In": 2.72, "Zr–Rh": 2.72}, "neighbours": {"Zr1": "4 Rh at 2.82 Å, 2 Al at 2.92 Å, 4 In at 3.20 Å, 1 Pd at 3.23 Å and 2 Zr at 3.42 Å", "Zr2": "4 Rh (2 at 2.72 and 2 at 3.02 Å), 1 Pd at 2.92 Å, 4 In (2 at 3.03 and 2 at 3.19 Å), 2 Al at 3.11 Å and 2 Zr at 3.42 Å", "Rh": "1 Al at 2.67 Å, 6 Zr (2 at 2.72, 2 at 2.82 and 2 at 3.02 Å) and 2 In at 2.82 and 2.83 Å", "Pd": "2 Al at 2.51 Å, 4 In at 2.72 Å and 3 Zr (2 at 2.92 and 1 at 3.23 Å)", "In": "2 Pd at 2.72 Å, 2 Rh at 2.82 and 2.83 Å, 6 Zr (2 at 3.03, 2 at 3.19 and 2 at 3.20 Å) and 3 In (2 at 3.42 and 1 at 3.52 Å)", "Al": "2 Pd at 2.51 Å, 2 Rh at 2.67 Å and 6 Zr (2 at 2.92 and 4 at 3.11 Å)"}, "shortest_distances_of_other_pairs_Å": {"Rh–Rh": 3.42, "Pd–Pd": 3.42, "Al–Al": 3.42, "In–Al": 3.48}, "lowest_mixture_of_other_formulas": [{"formula": "Zr5Rh2In4", "space_group": "Pbam", "share_of_atoms": 0.407, "formation_energy_eV_per_atom": -0.647, "structure_is_from": "the Materials Project"}, {"formula": "Zr2Pd2In", "space_group": "P4_2/mnm", "share_of_atoms": 0.185, "formation_energy_eV_per_atom": -0.726, "structure_is_from": "the Materials Project"}, {"formula": "RhAl", "space_group": "Pm-3m", "share_of_atoms": 0.148, "formation_energy_eV_per_atom": -1.167, "structure_is_from": "the Materials Project"}, {"formula": "Rh2ZrAl", "space_group": "I4/mmm", "share_of_atoms": 0.148, "formation_energy_eV_per_atom": -1.044, "structure_is_from": "OQMD"}, {"formula": "ZrPdIn", "space_group": "P-62c", "share_of_atoms": 0.111, "formation_energy_eV_per_atom": -0.683, "structure_is_from": "our own calculations"}], "energy_above_that_mixture_meV_per_atom": 3}, "structure": {"cell": {"a": 3.416, "b": 13.106, "c": 7.436}, "sites": [["Zr", "2a", 0, 0, 0], ["Zr", "4d", 0, 0.1957, 0.378], ["Rh", "4e", 0.5, 0.1613, 0.0993], ["Pd", "2a", 0, 0, 0.566], ["In", "4e", 0.5, 0.1342, 0.7234], ["Al", "2b", 0.5, 0, 0.319]], "relaxed_in": "r²SCAN", "before_relaxation": {"source": "a calculated one from the Open Quantum Materials Database", "space_group": "Amm2", "cell": {"a": 3.492, "b": 13.087, "c": 7.437}, "sites": [["Zr", "2a", 0, 0, 0], ["Zr", "4d", 0, 0.197, 0.3752], ["Rh", "4e", 0.5, 0.1614, 0.0962], ["Pd", "2a", 0, 0, 0.5619], ["In", "4e", 0.5, 0.1333, 0.7198], ["Al", "2b", 0.5, 0, 0.3171]]}}, "notes_on_the_results": {"notes": ["The formation energy is relative to ω-Zr (lower in r²SCAN than its usual form), fcc Rh, fcc Pd (ferromagnetic in r²SCAN, unlike the real metal; the moments lower that metal by about 10 meV per Pd atom), tetragonal In and fcc Al.", "No lower state came from starting with parallel or opposed spins."]}, "run_times": {"relaxation_and_ground_state": ["The learned potential PET-MAD, first guess at the structure, which DFT may not use (9 atoms): 14 s on 4 vCPUs (AMD EPYC).", "r²SCAN single point, 7 runs (9 atoms): from 11 s (192 k-points, light settings) to 28 s (192 k-points, spin-polarised, light settings) on 4 vCPUs (AMD EPYC), summing to 2.5 min.", "r²SCAN single point, 4 runs (18 atoms, 96 k-points, spin-polarised, light settings): 12 to 19 s each on 16 vCPUs (AMD EPYC), summing to 68 s.", "r²SCAN relaxation (9 atoms, 210 k-points, 6 steps): 19 s on 16 vCPUs (AMD EPYC).", "r²SCAN single point with band energies (9 atoms, 288 k-points, bands at 227 k-points): 14 s on 16 vCPUs (AMD EPYC).", "Together these used 38 vCPU-minutes."]}}